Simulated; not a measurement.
{"series": "Loss of Br from NBrₙH₃₋ₙ as a radical, in the gas", "what_changes": "the number of Br ligands, n", "about": "These values are gathered from the members' own records, and the series may have further members that aren't given here. A pair of members is compared in the methods that have both. The methods disagree on it if two put it in opposite orders, each by more than any stated margin, and it's otherwise too close to tell if one is within that margin. Signs are counted likewise. A percentage is null where the mean size is within the margin. Agreement between methods doesn't show that they're right.", "quantities": [{"quantity": "the reaction's enthalpy at 298 K, in kJ/mol", "methods_and_checks": ["Single points, in Gaussian bases, on PBE0-D3(BJ) structures, with shared vibrational and spin–orbit terms. CCSD(T) is in a triple-zeta basis, with MP2's correction to quadruple zeta. A member may never have been made. The check that follows covers only the members that are marked as within it. On 36 measured main-group bond enthalpies (nearly all to H, halogens or alkyls, and none of them to Ga or In), ωB97M-V is off by a mean of 10 kJ/mol (3.1%), and passes the marks that were set beforehand."], "members": [{"member": "NH2Br", "ωB97M-V": 207.6, "PBE0-D3(BJ)": 211.2, "r²SCAN-D4": 203.3, "ωB97M(2)": 214.9, "CCSD(T)": 208.7}, {"member": "NHBr2", "ωB97M-V": 155.7, "PBE0-D3(BJ)": 156.9, "r²SCAN-D4": 151.7, "ωB97M(2)": 164.4, "CCSD(T)": 161.0}, {"member": "NBr3", "ωB97M-V": 108.0, "PBE0-D3(BJ)": 105.2, "r²SCAN-D4": 101.4, "ωB97M(2)": 119.7, "CCSD(T)": 117.1}], "agreement": {"margin": 4.0, "all methods": {"on_each_member's_sign": {"agree": 3, "disagree": 0}, "on_each_pair's_order": {"agree": 3, "disagree": 0}}, "PBE0-D3(BJ) against ωB97M-V": {"on_each_member's_sign": {"agree": 3, "disagree": 0}, "on_each_pair's_order": {"agree": 3, "disagree": 0}, "mean_difference": 0.667, "mean_absolute_difference_as_percent_of_the_mean_size": 1.6, "mean_absolute_difference_in_changes_between_members_as_percent_of_their_mean_size": 6.4}, "r²SCAN-D4 against ωB97M-V": {"on_each_member's_sign": {"agree": 3, "disagree": 0}, "on_each_pair's_order": {"agree": 3, "disagree": 0}, "mean_difference": -4.97, "mean_absolute_difference_as_percent_of_the_mean_size": 3.2, "mean_absolute_difference_in_changes_between_members_as_percent_of_their_mean_size": 2.6}, "ωB97M(2) against ωB97M-V": {"on_each_member's_sign": {"agree": 3, "disagree": 0}, "on_each_pair's_order": {"agree": 3, "disagree": 0}, "mean_difference": 9.23, "mean_absolute_difference_as_percent_of_the_mean_size": 5.9, "mean_absolute_difference_in_changes_between_members_as_percent_of_their_mean_size": 4.4}, "CCSD(T) against ωB97M-V": {"on_each_member's_sign": {"agree": 3, "disagree": 0}, "on_each_pair's_order": {"agree": 3, "disagree": 0}, "mean_difference": 5.17, "mean_absolute_difference_as_percent_of_the_mean_size": 3.3, "mean_absolute_difference_in_changes_between_members_as_percent_of_their_mean_size": 8.0}}}, {"quantity": "the length of the bond that breaks, in Å", "methods_and_checks": ["Relaxed in PBE0-D3(BJ), in the DFT code. On 33 measured gas-phase bond lengths, PBE0-D3(BJ) is off by a mean of 0.009 Å (0.5%), and passes the marks that were set beforehand."], "members": [{"member": "NH2Br", "PBE0-D3(BJ)": 1.885}, {"member": "NHBr2", "PBE0-D3(BJ)": 1.892}, {"member": "NBr3", "PBE0-D3(BJ)": 1.905}]}]}